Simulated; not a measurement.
{"formula": "NbVFe2Sb2", "space_group": "Pm", "property": "Mössbauer parameters", "of": {"nucleus": "121Sb"}, "method": {"name": "r²SCAN", "program": "dft", "known_error": "In our tests its isomer shifts missed 16 measured ones by 0.5 mm/s on average, and its quadrupole couplings missed 83 measured ones of various elements, three of them Sb's, by 10% in the median."}, "notes": ["The parameters are for atoms at rest. Velocities are for the γ ray of 37.13 keV. The coupling is eQVzz, for the ground level's tabulated quadrupole moment Q of −543 mb (Stone, IAEA, INDC(NDS)-0833, 2021). A site's number counts its element's sites in the structure's order.", "The hyperfine field rests on the calculated magnetic order, leaves out its orbital and dipolar parts, and isn't given as a value. At Sb in Pd₂MnSb it was 15% too large (Phys. Rev. C 13, OSTI 7362589).", "The isomer shift is against InSb, from the density at the nucleus by a straight line that is fitted to the measured shifts of 16 sites. In our tests that line put InSb itself at +0.47 mm/s, and not at zero. How well it ranks similar crystals hasn't been tested.", "Spin–orbit coupling is left out, which can move the gradients at and beside Sb. In our tests it moved some heavy elements' by next to nothing, and Bi's in Bi₂Se₃ by over half.", "The gradients are those of the magnetic state, whose order, uneven filling of the orbitals or slight distortion can give a site a gradient or an asymmetry that the structure's symmetry forbids.", "Where the asymmetry is near 1, the signs and Vzz's axis say little.", "The remaining notes are on the crystal's structure and ground state.", "r²SCAN puts the magnetic metals Cr, Fe and Co too low in energy beside many of their compounds, so one that has been made can seem unstable, most of all where that element is among its competing phases.", "r²SCAN can give a metal moments that are too large, or that the real one lacks, and can choose the wrong order."], "caution": "The crystal's structure or ground state is in some doubt; see the notes after the results.", "structure": {"cell": {"a": 8.298, "b": 4.152, "c": 12.445, "beta": 109.44}, "sites": [["Nb", "1a", 0, 0, 0], ["Nb", "1a", 0.2499, 0, 0.4994], ["Nb", "1a", 0.5014, 0, 0.0008], ["Nb", "1b", 0.1251, 0.5, 0.749], ["V", "1a", 0.7513, 0, 0.501], ["V", "1b", 0.3755, 0.5, 0.2513], ["V", "1b", 0.6275, 0.5, 0.7514], ["V", "1b", 0.8759, 0.5, 0.2503], ["Fe", "1a", 0.0593, 0, 0.6229], ["Fe", "1a", 0.3148, 0, 0.1278], ["Fe", "1a", 0.5667, 0, 0.6257], ["Fe", "1a", 0.8141, 0, 0.1284], ["Fe", "1b", 0.1878, 0.5, 0.3728], ["Fe", "1b", 0.4409, 0.5, 0.874], ["Fe", "1b", 0.687, 0.5, 0.3753], ["Fe", "1b", 0.9341, 0.5, 0.8739], ["Sb", "1a", 0.1257, 0, 0.2501], ["Sb", "1a", 0.3794, 0, 0.7493], ["Sb", "1a", 0.6263, 0, 0.2529], ["Sb", "1a", 0.8719, 0, 0.7485], ["Sb", "1b", 0.2517, 0.5, 0.0021], ["Sb", "1b", 0.5039, 0.5, 0.5009], ["Sb", "1b", 0.7511, 0.5, 0.0017], ["Sb", "1b", 0.9958, 0.5, 0.4972]], "relaxed_in": "r²SCAN", "starting_structure": "a calculated one from the Open Quantum Materials Database"}, "values": {"sites": {"Sb1": {"isomer_shift_mm_per_s": 3.13, "quadrupole_coupling_mm_per_s": 1.67, "Vzz_1e21_V_per_m2": -3.81, "asymmetry": 0.1, "Vzz_axis": "at 55° to its shortest bond (to Fe)", "contact_hyperfine_field_T": null}, "Sb2": {"isomer_shift_mm_per_s": 3.13, "quadrupole_coupling_mm_per_s": 1.44, "Vzz_1e21_V_per_m2": -3.28, "asymmetry": 0.89, "Vzz_axis": "at 30° to its shortest bond (to Fe)", "contact_hyperfine_field_T": null}, "Sb3": {"isomer_shift_mm_per_s": 3.07, "quadrupole_coupling_mm_per_s": 0.79, "Vzz_1e21_V_per_m2": -1.81, "asymmetry": 0.91, "Vzz_axis": "at 55° to its shortest bond (to Fe)", "contact_hyperfine_field_T": null}, "Sb4": {"isomer_shift_mm_per_s": 3.17, "quadrupole_coupling_mm_per_s": 1.24, "Vzz_1e21_V_per_m2": -2.83, "asymmetry": 0.17, "Vzz_axis": "towards a neighbouring Fe", "contact_hyperfine_field_T": null}, "Sb5": {"isomer_shift_mm_per_s": 3.13, "quadrupole_coupling_mm_per_s": 1.34, "Vzz_1e21_V_per_m2": -3.06, "asymmetry": 0.51, "Vzz_axis": "along b", "contact_hyperfine_field_T": null}, "Sb6": {"isomer_shift_mm_per_s": 3.07, "quadrupole_coupling_mm_per_s": -1.38, "Vzz_1e21_V_per_m2": 3.14, "asymmetry": 0.26, "Vzz_axis": "at 82° to its shortest bond (to Fe)", "contact_hyperfine_field_T": null}, "Sb7": {"isomer_shift_mm_per_s": 3.17, "quadrupole_coupling_mm_per_s": -1.58, "Vzz_1e21_V_per_m2": 3.6, "asymmetry": 0.23, "Vzz_axis": "at 53° to its shortest bond (to Fe)", "contact_hyperfine_field_T": null}, "Sb8": {"isomer_shift_mm_per_s": 3.13, "quadrupole_coupling_mm_per_s": 1.16, "Vzz_1e21_V_per_m2": -2.64, "asymmetry": 0.37, "Vzz_axis": "towards a neighbouring Fe", "contact_hyperfine_field_T": null}}, "mean_isomer_shift_mm_per_s": 3.12}, "ground_state": {"method": "r²SCAN", "program": "dft", "energy_above_hull_meV_per_atom": 53, "magnetic_order": "ferrimagnetic", "kind_of_order_is_decided_in_this_method": false}, "notes_on_the_results": {"notes": ["At Sb1 the calculation gives a contact hyperfine field of +4.0 T, counted as positive along the crystal's net spin moment.", "At Sb2 the calculation gives a contact hyperfine field of +3.2 T, counted as positive along the crystal's net spin moment.", "At Sb3 the calculation gives a contact hyperfine field of +8.6 T, counted as positive along the crystal's net spin moment.", "At Sb4 the calculation gives a contact hyperfine field of +1.7 T, counted as positive along the crystal's net spin moment.", "At Sb5 the calculation gives a contact hyperfine field of +6.2 T, counted as positive along the crystal's net spin moment.", "At Sb6 the calculation gives a contact hyperfine field of +11.0 T, counted as positive along the crystal's net spin moment.", "At Sb7 the calculation gives a contact hyperfine field of +4.7 T, counted as positive along the crystal's net spin moment.", "At Sb8 the calculation gives a contact hyperfine field of +5.4 T, counted as positive along the crystal's net spin moment.", "By Löwdin's projections, Sb1's valence shell holds 1.50 s and 3.75 p electrons, of which the p orbital along the axis of Vzz holds 1.24 electrons, and the two across it 1.25 each on average; Sb2's valence shell holds 1.47 s and 3.68 p electrons, of which the p orbital along the axis of Vzz holds 1.23 electrons, and the two across it 1.23 each on average; Sb7's valence shell holds 1.46 s and 3.68 p electrons, of which the p orbital along the axis of Vzz holds 1.24 electrons, and the two across it 1.22 each on average. These counts move charge from anions to cations, so they compare only between sites with like neighbours, and to about 0.03 electron. In our tests an imbalance of under 0.2 electron followed the gradient poorly. In a few test crystals an s electron was worth about −19 mm/s of shift, and a p electron +1.", "The remaining notes are on the crystal's structure and ground state.", "The ground state's bands, in r²SCAN, touch or overlap only slightly, and that functional can close a real gap."]}, "run_times": {"this_property": ["r²SCAN single point with electric field gradients, 2 runs (24 atoms, spin-polarised): 9.2 min (240 k-points) and 26 min (480 k-points) on 16 vCPUs (AMD EPYC).", "r²SCAN single point (24 atoms, 240 k-points, spin-polarised): 10 min on 16 vCPUs (AMD EPYC).", "Together these used 12 vCPU-hours."]}}